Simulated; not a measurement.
{"material": "amorphous TiO₂", "defect": "As in place of Ti", "method": "These results are calculated by density functional theory, in the hybrid HSE06 unless a key names another functional. The film is modelled by 6 periodic cells, with no surface, which were chosen from 8 for a low energy and a wide gap. First the learned potential PET-MAD-S 1.6 quenched them from the melt at about 50 K/ps, with springs to keep hot anions from pairing. r²SCAN then aged each by keeping whichever of over 100 local disturbances lowered it, and r²SCAN+rVV10 relaxed it to zero stress. Plain r²SCAN then relaxed its atoms once more. Each site is a random Ti atom of a cell. The film only relaxes about the defect, and isn't melted or annealed with it, so an impurity that was there during growth may be bonded otherwise. Our plane-wave PAW DFT code relaxed each charge at fixed volume and spin, first in r²SCAN (500 eV) from distorted starts and from the neighbouring charges' structures, and then in HSE06 (450 eV) from the best of those, at Γ. Spin–orbit coupling and zero-point motion are left out. Charged cells have Kumagai and Oba's correction, and vertical levels that of Gake et al., both in our own code, with the film's dielectric constants from perturbation theory in r²SCAN, at Γ in one to three of its cells.", "known_error": "In our tests, mostly on vacancies, H and main-group guests in oxides and nitrides, a site's thermodynamic level in HSE06 moved by 0.05 eV in VASP at the same structures (root mean square), by 0.2 in a cell four times as large, and by 0.2 with 60% more starts, which moved a mean of six sites by 0.1. Most hardly moved, and a few by 1 eV or more. Those starts moved HSE06's vertical levels by 0.4 eV, and formation energies in both HSE06 and r²SCAN by 0.2, apart from two sites in Si₃N₄. Where we compared them, HSE06's gaps of such cells lay from about 1.5 eV under measured ones (SiO₂ and AlN) to about 1 over (Nb₂O₅), so whether a level near an edge is in a real film's gap isn't settled.", "check_against_measurements": "In HSE06, eleven vertical levels in amorphous oxides were 0.9 eV from measured absorption, photoemission and detrapping energies (root mean square), which misses our bar of 0.6, though an absorption also has the attraction that these leave out. The error in a change was 1.2 eV, against 2.1 for predicting none. HSE06's thermodynamic levels in two silicate glasses failed against redox potentials in melts: under 80% of pairs were in order, and changes were worse than predicting none. A melt compensates each charge and these cells don't, and the errors follow the defect's charge, by about 1 eV for each unit.", "definitions": "A level is the Fermi level at which two relaxed charges are equal in energy, whatever barrier lies between them. A vertical level keeps the atoms of its first charge, and has no attraction between electron and hole. Each method's edges are its own highest filled and lowest empty levels of the same cell with nothing added. They can be tail states, and they and the film's own traps can lie on the miscoordinated atoms that a fast quench leaves. U is the level at which a charge gains an electron less that at which it loses one. It is given only at sites where every carrier is on or beside the defect, and the spin on the As changes in both steps with no bond between anions made or broken, so its mean needn't be the difference of the mean levels. A carrier counts as spread if under about half of it lies in a sphere of 15 atoms' volume. So small a cell can't hold a shallow, hydrogen-like state. A state with no unpaired electron is spin-restricted. Each method has its own state of each charge, which is the lowest that it found, except that one with a spread carrier has to be 0.7 eV lower to count, and one with a carrier trapped elsewhere 0.5 eV. Charges that weren't tried can be lower, as the film itself can trap further carriers. A bond is any contact within 0.45 Å of the covalent radii's sum that no third atom bridges at over 80°. Formation energies have the Fermi level at the method's own valence edge, and exchange atoms with black As and ω-Ti. They leave out what the glass itself gained, where undoing the defect shows a gain. If the As held all the change, its formal valence would be the charge plus 4.", "charges_tried": ["+1", "0", "−1"], "sites": 6, "levels": [{"charges": "+1/0", "above_valence_edge_in_hse06_ev": {"mean": 3.62, "standard_deviation": 0.13, "sites": 6}, "below_conduction_edge_in_hse06_ev": {"mean": 0.62, "standard_deviation": 0.16, "sites": 6}, "above_valence_edge_by_site_in_hse06_ev": [3.41, 3.52, 3.67, 3.64, 3.78, 3.68], "above_valence_edge_where_all_carriers_are_on_or_beside_the_defect_in_hse06_ev": {"mean": 3.66, "standard_deviation": 0.09, "sites": 5}, "above_valence_edge_in_r2scan_ev": {"mean": 2.78, "standard_deviation": 0.11, "sites": 6}, "notes_on_hse06": ["At 1 of the 6 sites a carrier lies mainly on the film's atoms beyond the defect's first neighbours at charge 0, in a trap that the film has anyway or that the defect made."]}, {"charges": "0/−1", "above_valence_edge_in_hse06_ev": {"mean": 2.52, "standard_deviation": 0.44, "sites": 6}, "below_conduction_edge_in_hse06_ev": {"mean": 1.72, "standard_deviation": 0.44, "sites": 6}, "above_valence_edge_by_site_in_hse06_ev": [3.32, 2.41, 2.06, 2.24, 2.54, 2.57], "above_valence_edge_where_all_carriers_are_on_or_beside_the_defect_in_hse06_ev": {"mean": 2.36, "standard_deviation": 0.22, "sites": 5}, "above_valence_edge_in_r2scan_ev": {"mean": 1.75, "standard_deviation": 0.3, "sites": 6}, "notes_on_hse06": ["At 1 of the 6 sites a carrier lies mainly on the film's atoms beyond the defect's first neighbours at charge 0, in a trap that the film has anyway or that the defect made."]}, {"charges": "+1/−1", "above_valence_edge_in_hse06_ev": {"mean": 3.07, "standard_deviation": 0.18, "sites": 6}, "below_conduction_edge_in_hse06_ev": {"mean": 1.17, "standard_deviation": 0.19, "sites": 6}, "above_valence_edge_by_site_in_hse06_ev": [3.37, 2.96, 2.86, 2.94, 3.16, 3.13], "above_valence_edge_in_r2scan_ev": {"mean": 2.26, "standard_deviation": 0.18, "sites": 6}}], "vertical_levels": [{"from_charge": "0", "to_charge": "+1", "above_valence_edge_in_hse06_ev": {"mean": 1.84, "standard_deviation": 0.31, "sites": 5}, "below_conduction_edge_in_hse06_ev": {"mean": 2.39, "standard_deviation": 0.33, "sites": 5}, "above_valence_edge_by_site_in_hse06_ev": [null, 1.74, 1.51, 1.74, 2.34, 1.89], "notes_on_hse06": ["At 1 of the 6 sites there is no value, as a carrier lay away from the defect, the orbital nearest the gap wasn't the defect's, the changed state wasn't found on it, or a calculation failed. The mean leaves such sites out."]}, {"from_charge": "0", "to_charge": "−1", "above_valence_edge_in_hse06_ev": {"mean": 3.82, "standard_deviation": 0.16, "sites": 5}, "below_conduction_edge_in_hse06_ev": {"mean": 0.42, "standard_deviation": 0.18, "sites": 5}, "above_valence_edge_by_site_in_hse06_ev": [null, 3.84, 3.55, 3.85, 3.96, 3.88], "notes_on_hse06": ["At 1 of the 6 sites there is no value, as a carrier lay away from the defect, the orbital nearest the gap wasn't the defect's, the changed state wasn't found on it, or a calculation failed. The mean leaves such sites out."]}, {"from_charge": "−1", "to_charge": "0", "above_valence_edge_in_hse06_ev": {"mean": 0.9, "standard_deviation": 0.12, "sites": 6}, "below_conduction_edge_in_hse06_ev": {"mean": 3.35, "standard_deviation": 0.14, "sites": 6}, "above_valence_edge_by_site_in_hse06_ev": [0.8, 0.97, 0.77, 0.8, 1.05, 0.98]}], "u_by_charge_in_hse06_ev": {"0": {"mean": -1.29, "standard_deviation": 0.21, "sites": 5}}, "states_in_hse06": [{"charge": "+1", "sites_where_it_is_the_lowest_of_the_charges_tried_somewhere_in_the_gap": 6, "sites_by_unpaired_electrons": {"0": 6}, "bonds_of_the_added_As": {"O": {"mean_number": 5.5, "mean_length_angstrom": 1.81}}, "formation_energy_in_r2scan_ev": {"mean": 4.45, "standard_deviation": 0.19, "sites": 6}}, {"charge": "0", "sites_by_where_its_carriers_lie": {"on or beside the defect": 5, "some trapped elsewhere in the film": 1}, "sites_where_it_is_the_lowest_of_the_charges_tried_somewhere_in_the_gap": 0, "sites_by_unpaired_electrons": {"1": 6}, "sites_by_element_with_most_spin": {"As": 5, "Ti": 1}, "the_guests_spin_and_bonds_are_of": "the 5 of these sites with no carrier elsewhere", "spin_on_the_added_As_where_the_state_has_unpaired_electrons": {"mean": 0.33, "standard_deviation": 0.02, "sites": 5}, "bonds_of_the_added_As": {"O": {"mean_number": 4.4, "mean_length_angstrom": 1.86}}, "formation_energy_in_r2scan_ev": {"mean": 7.23, "standard_deviation": 0.15, "sites": 6}}, {"charge": "−1", "sites_by_where_its_carriers_lie": {"on or beside the defect": 6}, "sites_where_it_is_the_lowest_of_the_charges_tried_somewhere_in_the_gap": 6, "sites_by_unpaired_electrons": {"0": 6}, "bonds_of_the_added_As": {"O": {"mean_number": 3.5, "mean_length_angstrom": 1.88}}, "formation_energy_in_r2scan_ev": {"mean": 8.98, "standard_deviation": 0.22, "sites": 6}}], "film": {"cells": 6, "atoms_in_a_cell": {"O": 72, "Ti": 36}, "atoms_of_all_its_cells_by_number_of_bonds_in_r2scan": {"O": {"2": 92, "3": 292, "4": 48}, "Ti": {"4": 3, "5": 57, "6": 137, "7": 19}}, "density_in_r2scan_rvv10_g_per_cm3": 3.85, "static_dielectric_constant_in_r2scan": 33.0, "electronic_dielectric_constant_in_r2scan": 5.6, "gap_in_hse06_ev": 4.24, "gap_in_r2scan_ev": 2.98, "cells_found_to_trap_one_hole_stably_with_nothing_added_in_hse06": "6 of 6", "level_of_that_hole_above_valence_edge_in_hse06_ev": {"mean": 1.12, "standard_deviation": 0.08, "sites": 6}, "cells_found_to_trap_one_electron_stably_with_nothing_added_in_hse06": "6 of 6", "level_of_that_electron_above_valence_edge_in_hse06_ev": {"mean": 3.54, "standard_deviation": 0.08, "sites": 6}}, "run_times": ["a batch of r²SCAN relaxations in our DFT code, 78 runs (108 atoms): 12 to 455 s each on 16 vCPUs (AMD EPYC).", "a batch of HSE06 relaxations in our DFT code, 31 runs (108 atoms): 41 to 622 s each on 16 vCPUs (AMD EPYC).", "a batch of HSE06 single points in our DFT code, 6 runs (108 atoms): 81 to 178 s each on 16 vCPUs (AMD EPYC)."]}